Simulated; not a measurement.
{"formula": "Au(SeO3)Cl", "space_group": "P-1", "property": "point defect", "of": {"defect": "interstitial H"}, "method": {"name": "DD-RSH-CAM supercell at one k-point, with the atoms held where r²SCAN+rVV10 left them after a search in PBEsol, and corrected for its size", "program": "VASP 6.6.1, with our DFT code for the band gap and the permittivities, and pydefect 0.10.1 for the correction"}, "notes": ["Charges from +1 to −1 were calculated, in a supercell of 72 atoms whose images lie 10.8 Å apart. There, at one mean-value k-point, away from Γ, VASP relaxed 13 defect structures with PBEsol, and then, with r²SCAN+rVV10, the best at each charge that the defect held. A relaxation stops, often at its first step in the second functional, once it is predicted to gain under 4 meV more in the first or 8 meV in the second, and that gain is counted. One that runs out of steps may have up to 50 meV left. The size correction (after Kumagai and Oba) uses a static permittivity of 4.0 to 8.3 by axis.", "VASP then ran DD-RSH-CAM on four of the defect's structures and on the perfect cell, with the atoms held. Those are the states that were stable in r²SCAN or might become so, and the hybrid hasn't tested any other charge. The valence-band top is the perfect cell's highest level, moved by r²SCAN's step from its k-point to the true top, and the gap of 3.9 eV is DD-RSH-CAM's by our DFT code. These values leave out spin–orbit coupling, which hardly changes the ground state's gap. DD-RSH-CAM's share of exact exchange falls from 100% at short range to 22% at long range, which is the inverse of the crystal's electronic permittivity, and is half way between at 0.4 Å. Where a band edge is made of d levels whose shell isn't full, DD-RSH-CAM's gap can be far too wide: by 1 to 3 eV in the monoxides from MnO to NiO (Liu et al., 2020, J. Phys.: Condens. Matter 32, 015502). In our tests it is 0.7 eV too wide in TiO₂, whose shell is empty, and in LiCoO₂, whose cobalt has no moment, it is 6.5 eV where HSE06 gives 4.2.", "Only its likeliest places were calculated, so a lower one may have been missed. Only the nearest neighbours are listed, so longer bonds may be left out.", "The remaining notes are on the crystal's structure and ground state.", "In our tests on compounds of Rh, Ir, Pd, Pt or Au with oxygen or a halogen, the gap in r²SCAN+rVV10 was typically 30 to 50% narrower than HSE06's, which may itself be too wide."], "caution": "Some of these results are doubtful; see the notes after them.", "structure": {"cell": {"a": 4.171, "b": 9.725, "c": 10.543, "alpha": 80.25, "beta": 87.65, "gamma": 86.92}, "sites": [["Au", "1a", 0, 0, 0], ["Au", "1b", 0, 0, 0.5], ["Au", "2i", 0.003, 0.5801, 0.1864], ["Se", "2i", 0.2212, 0.7134, 0.8982], ["Se", "2i", 0.3072, 0.1337, 0.7263], ["Cl", "2i", 0.2719, 0.1992, 0.432], ["Cl", "2i", 0.357, 0.497, 0.654], ["O", "2i", 0.0288, 0.7628, 0.2457], ["O", "2i", 0.0864, 0.0043, 0.6831], ["O", "2i", 0.0695, 0.3982, 0.1261], ["O", "2i", 0.0886, 0.1706, 0.0699], ["O", "2i", 0.3447, 0.6468, 0.0502], ["O", "2i", 0.3766, 0.0459, 0.8788]], "relaxed_in": "r²SCAN+rVV10", "starting_structure": "a measured one from the Crystallography Open Database"}, "values": {"host_band_gap_eV": 3.94, "stable_charges": [1, 0], "transition_levels": [{"charges": "+1/0", "above_valence_band_eV": 2.28, "below_conduction_band_eV": 1.66}]}, "ground_state": {"method": "r²SCAN+rVV10", "program": "our DFT code", "energy_above_hull_meV_per_atom": 0, "magnetic_order": "none"}, "notes_on_the_results": {"notes": ["As the Fermi level rises through the gap, the defect's charge goes from +1 to 0. (+1/0) lies 2.28 eV above the valence-band top and 1.66 eV below the conduction-band bottom. No negative state was found to be stable in the gap.", "Counting from the valence-band top, the study from r²SCAN+rVV10's energies, in HSE06's gap of 2.8 eV, has (+1/0) at 1.90 eV. That puts (+1/0) 0.85 eV below HSE06's conduction-band bottom.", "At a charge of +1, it has 1 O at 1.07 Å. At a charge of 0, with one unpaired electron and 59% of the atoms' spin on one Au, it has 1 O at 1.05 Å.", "At a charge of 0, DD-RSH-CAM leaves a force of 1.0 eV/Å, net of any in the perfect cell, on an atom, so that state might gain up to some tenths of an eV by relaxing.", "In r²SCAN+rVV10 the lowest state at a charge of −1 came from the proton's own structure, and lies 1.11 eV below the best from the other starting structures. From +1 to that state the H stays bonded to O, and the highest filled orbital then has its largest share, 25%, on one Au."], "on_the_method": {"known_error": "This sort of defect wasn't checked systematically, but donors' levels deeper than 0.1 eV were 0.4 eV from measured ones on average, and anion vacancies' 0.2 eV."}}, "run_times": {"this_property": ["Our DFT code, r²SCAN DFPT permittivity and Born charges with their ground state (24 atoms, 40 k-points, further k-points of its own for the field's response): 2.5 min on 16 vCPUs (Intel Xeon).", "Our DFT code, RPA@r²SCAN dielectric matrix at one q-point with its ground state (24 atoms, 2 k-points, 1,755 empty bands, 150 eV screening cutoff): 42 s on 16 vCPUs (AMD EPYC).", "Our DFT code, DD-RSH-CAM single point (24 atoms, 24 k-points): 4.8 min on 16 vCPUs (Intel Xeon).", "Our DFT code, DD-RSH-CAM's screened stand-in single point with band energies (24 atoms, 24 k-points, bands at 1 k-point): 7.4 min on 16 vCPUs (AMD EPYC).", "Our DFT code, r²SCAN single point (24 atoms, 24 k-points): 25 s on 4 vCPUs (AMD EPYC).", "Our DFT code, r²SCAN single point (24 atoms, 96 k-points): 20 s on 16 vCPUs (AMD EPYC).", "Our DFT code, r²SCAN single point with band energies, 3 runs (24 atoms, 24 k-points): from 13 s (bands at 30 k-points) to 21 s (bands at 109 k-points) on 16 vCPUs (AMD EPYC), summing to 54 s.", "Our DFT code, HSE06 single point with band energies (24 atoms, 24 k-points, bands at 1 k-point): 4.6 min on 16 vCPUs (Intel Xeon).", "Our DFT code, r²SCAN single point with band energies (24 atoms, 56 k-points, bands at 4 k-points): 14 s on 16 vCPUs (Intel Xeon).", "Our DFT code, r²SCAN DFPT Γ-point phonons, permittivity and Born charges with their ground state (24 atoms, 40 k-points, further k-points of its own for the field's response): 4.0 min on 16 vCPUs (Intel Xeon).", "pydefect, finite-size charge corrections, 17 runs: 2 to 3 s each on 4 vCPUs, summing to 38 s.", "Its runs, timed or not, include those on the perfect crystal, and the semilocal search for the defect's structures."]}}